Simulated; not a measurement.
{"formula": "Cs2AgBiBr6", "space_group": "Fm-3m", "property": "relaxed structure and ground state", "method": {"name": "SCAN", "program": "VASP 6.6.1", "in_general": "The crystal is relaxed with density functional theory in VASP, a plane-wave PAW code, using SCAN, a meta-GGA functional, with spin. DFT starts from a learned potential's guess (PET-MAD or PET-OMat) where that lies near the starting structure, and from the starting structure too where the guess goes far. A few collinear magnetic orders are tried wherever a moment survives, and the relaxation keeps the starting symmetry unless such an order lowers it. All this is at 0 K, for perfectly ordered crystals, without zero-point energy, spin–orbit coupling, a Hubbard U or long-range dispersion forces. VASP gives the energies, forces and stresses, and our own optimiser moves the atoms and the cell, with the stress corrected for the finite cutoff.", "caveats": ["Spin–orbit coupling, which is left out, may narrow or close this gap. In our tests on 266 insulators with bismuth, pooled over methods from PBE and r²SCAN to hybrids and G₀W₀, it took 0.45 eV off the gap in the median, and up to 1.7."]}, "structure": {"cell": {"a": 11.297}, "sites": [["Cs", "8c", 0.25, 0.25, 0.25], ["Ag", "4a", 0, 0, 0], ["Bi", "4b", 0.5, 0.5, 0.5], ["Br", "24e", 0.2475, 0, 0]], "relaxed_in": "SCAN", "starting_structure": "a calculated one from the Materials Project", "before_relaxation": {"space_group": "Fm-3m", "cell": {"a": 11.488}, "sites": [["Cs", "8c", 0.25, 0.25, 0.25], ["Ag", "4a", 0, 0, 0], ["Bi", "4b", 0.5, 0.5, 0.5], ["Br", "24e", 0.2492, 0, 0]]}}, "values": {"volume_Å3_per_atom": 36.04, "density_g_per_cm3": 4.89, "formation_energy_eV_per_atom": -1.249, "band_gap_eV": 1.49, "least_direct_gap_eV": 2.55, "magnetic_order": "none"}, "notes_on_the_results": {"notes": ["Relaxed Cs₂AgBiBr₆: space group Fm-3m, 10 atoms in the primitive cell, 36.04 Å³ per atom, 4.89 g/cm³", "Neighbours: Cs has 12 Br at 3.99 Å [CsBr₁₂ cuboctahedron]. Ag has 6 Br at 2.80 Å [AgBr₆ octahedron]. Bi has 6 Br at 2.85 Å [BiBr₆ octahedron]. Br has 1 Ag at 2.80 Å, 1 Bi at 2.85 Å (Ag–Br–Bi 180°) and 4 Cs at 3.99 Å.", "Formation energy: −1.249 eV per atom, from bcc Cs (space group Im-3m), fcc Ag (space group Fm-3m), rhombohedral Bi (space group R-3m) and solid Br₂ (space group Cmce).", "Magnetism: no moments survive from a start with parallel spins.", "Band gap (SCAN): 1.49 eV, indirect, from X to L. The least direct gap is 2.55 eV, at a point near k = (0.74, 0.48, 0.28). Spin–orbit coupling, which is left out, may narrow or close this gap. In our tests on 266 insulators with bismuth, pooled over methods from PBE and r²SCAN to hybrids and G₀W₀, it took 0.45 eV off the gap in the median, and up to 1.7. Here k is in the reciprocal axes of the conventional cell."]}, "run_times": {"this_calculation": ["VASP, SCAN single point (10 atoms, 16 k-points, spin-polarised, light settings): 3.4 min on 4 vCPUs (AMD EPYC).", "The learned potential PET-OMat, finite-difference Hessian to precondition DFT's relaxation, 2 runs (10 atoms): 10 to 12 s each on 4 vCPUs (AMD EPYC).", "VASP, SCAN relaxation, 2 runs (10 atoms, 3 steps): 3.0 min (16 k-points) and 4.1 min (4×4×4 k-mesh) on 16 vCPUs.", "VASP, SCAN single point with band energies (10 atoms, 3×3×3 k-mesh, bands at 78 k-points): 18 min on 4 vCPUs (AMD EPYC).", "Together these used 3.3 vCPU-hours."]}}